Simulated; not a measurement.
{"formula": "Sc2W2Si2C", "space_group": "C2/m", "property": "plasma frequency and Fermi velocity", "method": {"name": "r²SCAN", "program": "The DFT code and BoltzTraP2 26.3.1", "known_error": "In our tests on 28 metals, its plasma frequencies missed the measured ones by 13% in the median and were mostly too high, most of all in the magnets Fe and FeSn, at 1.7 and 2.6 times the measured."}, "notes": ["BoltzTraP2 interpolated the bands from 4147 irreducible k-points. The sums over the Fermi surface are at 300 K, without spin–orbit coupling. The plasma frequency is Drude's, unscreened. All electrons are taken to have one mean free path λ, which isn't calculated. Correlations that make electrons heavier are left out."], "values": {"plasma_frequency_eV": 2.69, "rms_fermi_velocity_1e5_m_per_s": 4.49, "resistivity_times_mean_free_path_1e-16_ohm_m2": 33.2, "lowest_plasma_frequency_eV": 2.36, "highest_plasma_frequency_eV": 3.11, "resistivity_times_mean_free_path_along_best_axis_1e-16_ohm_m2": 25.7, "resistivity_times_mean_free_path_along_worst_axis_1e-16_ohm_m2": 43.0}, "structure": {"cell": {"a": 10.988, "b": 3.628, "c": 6.852, "beta": 124.76}, "sites": [["Sc", "4i", 0.4303, 0, 0.7141], ["W", "4i", 0.2062, 0, 0.0888], ["Si", "4i", 0.1291, 0, 0.6471], ["C", "2a", 0, 0, 0]], "relaxed_in": "r²SCAN", "starting_structure": "a calculated one from the Alexandria database"}, "ground_state": {"method": "r²SCAN", "program": "dft", "energy_above_hull_meV_per_atom": 71, "magnetic_order": "none"}, "notes_on_the_results": {"notes": ["The plasma frequency is 3.11 eV along a, 2.54 normal to the ab plane and 2.36 along b, with a root mean square of 2.69. On their own k-mesh, these sums have 0.22 states per eV and atom at the Fermi level.", "The resistivity times λ is 25.7 × 10⁻¹⁶ Ω m² along a, 35.3 normal to the ab plane and 43.0 along b, with a harmonic mean of 33.2."]}, "run_times": {"this_property": ["r²SCAN single point with band energies, 8 runs (7 atoms, 432 k-points): from 9 s (bands at 184 k-points) to 38 s (bands at 2,074 k-points) on 16 vCPUs (Intel Xeon), summing to 2.3 min.", "BoltzTraP2, band interpolation and Boltzmann transport, 3 runs (7 atoms, 4 bands): from 3 s (184 irreducible k-points) to 8 s (1,320 irreducible k-points) on 4 vCPUs (AMD EPYC), summing to 15 s.", "BoltzTraP2, band interpolation and Boltzmann transport (7 atoms, 4 bands, 4,147 irreducible k-points): 38 s on 32 vCPUs (Intel Xeon).", "Together these used 59 vCPU-minutes."]}}